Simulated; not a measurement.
{"formula": "Na2CdGe2Se6", "space_group": "Cc", "property": "the band gap in LAK, TASK, mTASK or HLE17, semilocal stand-ins for a hybrid", "method": {"name": "a meta-GGA made for gaps, starting from the crystal as relaxed in r²SCAN+rVV10", "program": "VASP 6.6.1", "settings": {"functional": "HLE17"}, "run_in": "HLE17", "in_general": "Each meta-GGA is self-consistent on the ground state's structure and magnetic order, without spin–orbit coupling. Against measured gaps, our mean signed errors for s–p semiconductors and for insulators over 4.5 eV were: TASK +0.1 and −0.5 eV, mTASK +0.4 and +0.5, LAK −0.2 and −2.4, HLE17 −0.3 and −1.7, and r²SCAN −0.6 and −2.5. All were low for oxides with empty d shells, and TASK averaged −0.7 in oxides and fluorides. VASP gives the levels, and our own scripts find the band edges. Any check in GPAW calls Libxc through a wrapper of our own for LAK and HLE17, and makes some of its PAW files afresh.", "caveats": ["HLE17's authors scaled its exchange and correlation empirically, partly to match semiconductors' measured band gaps, and this crystal may have been among those used."]}, "structure": {"cell": {"a": 7.542, "b": 13.22, "c": 12.11, "beta": 98.49}, "sites": [["Na", "4a", 0, 0.0042, 0], ["Na", "4a", 0.1095, 0.3009, 0.633], ["Cd", "4a", 0.1692, 0.2515, 0.2906], ["Ge", "4a", 0.0483, 0.3599, 0.0106], ["Ge", "4a", 0.3589, 0.0228, 0.7623], ["Se", "4a", 0.0892, 0.0581, 0.2732], ["Se", "4a", 0.1279, 0.4333, 0.8438], ["Se", "4a", 0.3158, 0.3449, 0.1322], ["Se", "4a", 0.3433, 0.1884, 0.8182], ["Se", "4a", 0.3755, 0.2865, 0.4835], ["Se", "4a", 0.3898, 0.0034, 0.0697]], "relaxed_in": "r²SCAN+rVV10", "starting_structure": "a measured one from the Crystallography Open Database"}, "values": {"band_gap_in_HLE17_in_eV": 1.89, "excess_of_the_least_direct_gap_over_the_band_gap_in_HLE17_in_eV": 0}, "notes_on_the_results": {"notes": ["Band gap in HLE17, by VASP, on the structure that r²SCAN+rVV10 gave: 1.89 eV, direct, at Γ.", "Band gap in r²SCAN+rVV10 itself, by our DFT code in the ground state: 1.91 eV, direct, at Γ."]}, "run_times": {"this_calculation": ["VASP, HLE17 ground state and band-edge search (22 atoms, 18 k-points): 20 min on 16 vCPUs (AMD EPYC)."]}}